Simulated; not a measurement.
{"formula": "CaLaMnMoO6", "space_group": "Pc", "property": "lattice thermal conductivity", "of": {"temperature_K": 300}, "method": {"name": "the phonons' Boltzmann equation with three-phonon, four-phonon and isotope scattering but none by spins, and wave-like tunnelling between branches, on forces from r²SCAN+U", "program": "The DFT code, phono3py 4.13 and FourPhonon 1.3, with our own scripts for the force constants", "known_error": "Our test against measurement left out runs that failed such a check."}, "notes": ["The crystal is taken as perfectly ordered, and any mixing of its elements on one kind of site, as in a solid solution, would usually lower the conductivity, and greatly if their masses differ widely.", "The forces are those of the antiferromagnetic state that was calculated, at 0 K. Heat that the spins carry is left out, and so is their scattering of phonons. That scattering would lower the lattice's part, above all where the spins are disordered. In our test at 300 K, MnF₂, MnO and MnTe, and NiO and Fe₂O₃ with a U, came out at 0.7 to 1.4 times their measured conductivities, but Cr₂O₃ at 3.4 times.", "Wavevectors q are in the reciprocal axes of the conventional cell.", "The remaining notes are on the crystal's structure and ground state.", "The gap in r²SCAN+U may be too narrow, but a U on Mo or W can also open a gap in a crystal that is really a metal.", "r²SCAN+U can choose the wrong magnetic order, or give one to a crystal that really has none."], "caution": "Some of these results are doubtful; see the notes after them.", "structure": {"cell": {"a": 5.546, "b": 5.689, "c": 9.665, "beta": 124.23}, "sites": [["Ca", "2a", 0, 0.1949, 0], ["La", "2a", 0.4699, 0.2994, 0.4898], ["Mn", "2a", 0.2326, 0.2482, 0.7446], ["Mo", "2a", 0.732, 0.2486, 0.244], ["O", "2a", 0.0725, 0.0547, 0.2931], ["O", "2a", 0.3871, 0.4419, 0.1941], ["O", "2a", 0.5003, 0.0273, 0.6963], ["O", "2a", 0.5922, 0.2834, 0.003], ["O", "2a", 0.8852, 0.2127, 0.4884], ["O", "2a", 0.9619, 0.4703, 0.7984]], "relaxed_in": "r²SCAN+U (U = 1.7 eV on Mn and 2.7 eV on Mo)", "starting_structure": "a calculated one from the Alexandria database"}, "values": {"conductivity_W_per_m_K": null}, "ground_state": {"method": "r²SCAN+U", "program": "dft", "energy_above_hull_meV_per_atom": 13, "magnetic_order": "antiferromagnetic"}, "notes_on_the_results": {"notes": ["Those differ slightly, which adds to the error of any difference between the runs, and can by itself fail a check.", "The conductivity isn't settled, since the fitted force constants miss the cubic forces by 27.1%, where the limit is 25%. That is a failure of the fit, which in a magnet or a metal can come of the electrons changing their state as the atoms move.", "The solution itself came to 2.35 W/(m K), as a mean over directions. That and the figures below may be far off, and count as no values. The force constants were fitted to the forces in 70 randomly displaced supercells, with Born charges found by perturbation theory with PBEsol+U, on the crystal as relaxed in that, with a U of 3.9 eV on Mn and 4.38 eV on Mo.", "By direction, the solution came to 2.51 W/(m K) along a, 2.03 along b and 2.43 along c, and its principal values are 2.03, 2.43 and 2.58. The lowest lies along b.", "The heat capacity is 2.68 MJ/(m³ K). In displacements as large as classical thermal motion's, the cubic forces are 17% of the harmonic ones. The strongest bonds set that figure, which says little of a loosely held atom. Over all the modes, most of which carry little heat, the phonons' widths are on average 3.5% of their frequencies. Four-phonon collisions make 7% of the scattering of those that carry the heat.", "Half of the heat is carried by phonons below 51 cm⁻¹, and nine tenths below 188, in a spectrum that reaches 707. Half is carried by free paths of over 26 nm, in modes that hold 0.35% of the heat capacity. Half is carried by phonons that are faster than 3.0 km/s, and half by those that live longer than 7.9 ps. These medians follow whichever modes still carry the heat, so more scattering can raise them.", "By frequency, in steps of 50 cm⁻¹ from zero, the shares of the heat are 46, 37, 3, 5, 3 and 1%, with 5% above 300. By branch, counted from the lowest at each wavevector, the first 6 carry 23, 29, 25, 3, 2 and 2%, and the other 54 together 16%.", "These are the 8 modes with the largest shares of the heat on this mesh of 315 wavevectors, each with its number of equivalent wavevectors, its frequency, speed and lifetime, and their joint share: branch 3 at q = (1/9, 0, −1/5), ×2, 47 cm⁻¹, 5.9 km/s, 15 ps, 5.1%; branch 3 at q = (1/9, 0, 0), ×2, 52 cm⁻¹, 6.1 km/s, 13 ps, 4.9%; branch 2 at q = (0, 0, 1/5), ×2, 29 cm⁻¹, 3.4 km/s, 33 ps, 3.8%; branch 3 at q = (0, 0, 1/5), ×2, 51 cm⁻¹, 5.8 km/s, 10 ps, 3.6%; branch 2 at q = (0, 1/7, 0), ×2, 31 cm⁻¹, 3.6 km/s, 21 ps, 3.2%; branch 1 at q = (0, 0, 1/5), ×2, 29 cm⁻¹, 3.4 km/s, 23 ps, 2.8%; branch 2 at q = (1/9, 0, −1/5), ×2, 26 cm⁻¹, 3.2 km/s, 27 ps, 2.8%; branch 3 at q = (0, 1/7, 0), ×2, 49 cm⁻¹, 5.2 km/s, 8.4 ps, 2.7%. The modes nearest Γ also stand for the longer waves that the mesh misses, so their shares, and those of the lowest frequencies, depend on the mesh.", "It would be 6% higher without four-phonon scattering, the same with one isotope of each element, and the same by relaxation times, which treat every collision as resisting the flow. Tunnelling between modes gives 23% of it, or 0.55 W/(m K), which is left out of the shares of the heat above. Our own correction for the longest sound waves, which phono3py's mesh samples poorly, gives 16% of the conductivity. In grains of 100 nm, whose walls scatter every phonon, it is 1.85 W/(m K), or 79% as much. That includes 0.55 W/(m K) of tunnelling, which was calculated again with the walls' scattering added to the modes' widths. Of the heat in those grains, tunnelling aside, half is carried below 56 cm⁻¹ and nine tenths below 223, and the lowest three branches carry 69%. With tunnelling, the conductivity within such a grain is 1.96 W/(m K) along a, 1.68 along b and 1.90 along c. Tunnelling isn't calculated again for the mean values without four-phonon scattering and with one isotope of each element, but is held at 0.55 W/(m K).", "By the fitted force constants, the lowest optical mode at Γ is 83 cm⁻¹, moving the atoms mostly along a, with 60% of its kinetic energy on La, 23% on Mo and 14% on O; and the lowest mode of the waves that double the cell, at q = (1/2, 1/2, 1/2), is 60 cm⁻¹, with 63% of its kinetic energy on La, 14% on O and 13% on Mo. A mode can be low because its atoms are heavy, so these shares needn't show which atom is held most loosely.", "A separate calculation of its harmonic spectrum, by frozen waves, found no imaginary mode at its own wavevectors."]}, "run_times": {"this_property": ["Drawing of randomly displaced supercells: 5 s on 4 vCPUs (AMD EPYC).", "r²SCAN+U single point, 73 runs (spin-polarised): from 45 s (120 atoms, 4 k-points) to 29 min (200 atoms, 12 k-points) on 16 vCPUs, summing to 7.1 h.", "r²SCAN+U single point (200 atoms, 4 k-points, spin-polarised): 20 min on 32 vCPUs (Intel Xeon).", "PBEsol+U single point, 2 runs (40 atoms, 16 k-points, spin-polarised): 59 to 87 s each on 4 vCPUs (Intel Xeon).", "PBEsol+U single point (40 atoms, 75 k-points, spin-polarised): 63 s on 16 vCPUs (Intel Xeon).", "PBEsol+U search for the lowest filling of the orbitals (40 atoms, 9 k-points, spin-polarised, light settings): 8.1 min on 4 vCPUs (Intel Xeon).", "PBEsol+U relaxation (40 atoms, 16 k-points, spin-polarised, 7 steps): 41 s on 16 vCPUs (Intel Xeon).", "PBEsol+U single point with band energies, 3 runs (40 atoms, 75 k-points, spin-polarised): from 50 s (bands at 29 k-points) to 2.8 min (bands at 69 k-points) on 16 vCPUs, summing to 5.0 min.", "PBEsol+U DFPT permittivity and Born charges with their ground state (40 atoms, 60 k-points, further k-points of its own for the field's response, spin-polarised): 13 min on 16 vCPUs (Intel Xeon).", "phono3py and FourPhonon, phonon Boltzmann transport with three-phonon scattering and randomly sampled four-phonon processes, after a fit of force constants to given forces (20 atoms, 315 three-phonon q-points): 12 min on 16 vCPUs (Intel Xeon).", "Together these used 134 vCPU-hours."]}}